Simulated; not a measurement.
{"material": "amorphous SiO₂/largely crystalline HfO₂ with an oxide layer of 75% Sm and 25% Rb", "family": "dipole layers between amorphous silica and largely crystalline hafnia", "design": {"dopant": "Rb", "codopant": "Sm", "share": 75}, "added_cations_1e14_per_cm2": {"Rb": 1.81, "Sm": 5.44}, "method": "Learned potentials made this structure. NEP89 quenched the two films, and PET-MAD relaxed them, and then, with every mass set to 25 u, melted the middle of the stack at 5000 K, held it at 3200 K for 4.5 ps, cooled it to 1400 K in 9 ps and then to 100 K, and relaxed it. r²SCAN in our DFT code at 500 eV (PAW, Γ point, dipole correction) then relaxed it for up to 12 steps, towards 0.12 eV/Å. Atoms tagged 0 stayed where the potentials put them, and those tagged 2 moved as one body. The undoped stacks' and crystalline oxides' values were calculated beforehand in our DFT code, with the same PAW files. A threshold shift is the vacuum step of a blank, which is the same stack with a layer of HfO₂, less this stack's. The learned potential is poor for open 4f shells, so it melted Y in place of Sm, and only the DFT relaxation tells the two apart. There Sm is trivalent, with its 4f electrons held in the core, so their levels are left out of the gap.", "check_against_measurements": "This method missed its check: for six elements, differences between mean shifts were 0.32 V off, where 0.25 was allowed and predicting no change gives 0.44. That supports a large change's direction, and not its size. The other quantities are unchecked. No measured shift was compared for Rb. No measured shift was compared for Sm.", "limits": "There is no silicon channel, gate metal or fixed charge, and the layer was put at the interface by hand. The potentials have no explicit long-range electrostatics. PET-MAD's energies favour large dipoles more than r²SCAN's do, so it probably exaggerates differences between layers. The slab's free faces can set its gap. The melt's height is fixed by an assumed volume for each oxide, which the added thickness mostly repeats.", "note": "This is one small glass. Its step scatters from glass to glass by 0.6 to 1.2 V, depending on the layer, so only the mean of many is a prediction. A state's shares are as our DFT code divides it among the atoms, and another division would give other shares.", "caution": "Some of these results are doubtful; see the notes after them.", "zero_of_the_shifts": "The blank only adds HfO₂ to HfO₂, which should shift nothing, yet its vacuum step lies 0.26 ± 0.05 V from that of the stack with no layer, for an unknown cause. So the zero of these shifts is unsure by about that much, and those from the blank were mostly more negative than the measured ones.", "threshold_shift_of_all_cells_V": {"mean": -0.799, "standard_error": 0.088, "cells": 126, "mean_from_the_stack_with_no_layer": -0.53}, "r2SCAN": {"vacuum_step_hafnia_less_silica_eV": 0.061, "slab_gap_eV": 3.109, "highest_filled_state_shares": {"Si": 0.06, "O": 0.93, "Hf": 0.0, "Rb": 0.01, "Sm": 0.0}, "lowest_empty_state_shares": {"Si": 0.29, "O": 0.66, "Hf": 0.0, "Rb": 0.04, "Sm": 0.0}, "threshold_shift_V": -1.894, "largest_force_left_eV_per_angstrom": 0.213, "dopants": {"Rb": {"effective_coordination_number": 5.9, "oxygen_bond_angstrom": 2.971, "share_of_its_oxygens_on_Si": 0.92, "share_of_its_oxygens_on_Hf": 0.23}, "Sm": {"effective_coordination_number": 5.47, "oxygen_bond_angstrom": 2.321, "share_of_its_oxygens_on_Si": 0.32, "share_of_its_oxygens_on_Hf": 0.72}}, "Si_O_Si_bridges": 42, "oxygens_on_one_Si": 12, "O_O_bonds": 0}, "structure_from_the_learned_potentials": {"cell_angstrom": [10.5, 10.5, 30.0], "elements": "Si O O O O Si O Si O O O O O O O O Si O O O O Si Si O Si Si Si Si O O O O O O O O O Si O O O Si Si O O O Si O Si Si Si Si O O Si O O O O O O O Si Si O O Si Si O Si O O Hf O O O Hf O O Hf O Hf Hf Hf O O O Hf Hf Hf O O O O O O O O O O O Hf O Hf Hf O O O Hf Hf O Hf O Hf O O O O O Hf Hf O O O O O Hf O O O O Hf Hf O Hf O O O O O O O Hf Hf Rb Sm O O Sm Sm O O Sm O Sm O Sm O Rb O O O", "tags": "111110011001101000000000011101110111111111001001100110110110101100000001212111111121211212121212122122221121111111212222212221112212211122221222111111111111111111", "positions_angstrom": [[1.547, 9.53, 11.663], [5.771, 2.606, 10.118], [7.925, 9.548, 12.999], [1.91, 7.977, 11.242], [4.218, 0.417, 10.526], [8.188, 0.898, 7.092], [1.486, 5.811, 5.443], [7.249, 9.563, 14.458], [0.875, 6.064, 12.735], [5.612, 6.841, 7.439], [10.018, 4.666, 8.702], [8.746, 1.047, 11.508], [1.757, 5.208, 15.11], [2.063, 1.444, 8.063], [8.79, 9.076, 10.582], [3.98, 1.221, 6.114], [5.26, 0.381, 6.685], [0.76, 6.857, 7.758], [5.217, 0.581, 8.285], [10.128, 4.132, 6.196], [8.543, 2.496, 7.418], [6.962, 6.324, 8.238], [1.515, 7.2, 6.352], [6.756, 0.891, 6.28], [4.861, 9.972, 9.393], [1.882, 6.376, 11.495], [9.501, 2.38, 10.867], [8.246, 0.791, 16.424], [9.312, 0.175, 6.117], [5.369, 1.564, 12.65], [5.718, 4.462, 11.878], [2.553, 7.48, 14.14], [3.102, 7.544, 6.565], [0.044, 9.676, 12.333], [3.594, 2.994, 11.316], [2.576, 10.087, 12.73], [6.236, 9.364, 9.993], [2.563, 3.832, 15.04], [1.56, 10.369, 10.248], [10.3, 1.699, 9.494], [6.48, 5.28, 9.472], [4.75, 1.812, 11.207], [1.259, 4.335, 6.156], [4.125, 8.691, 8.7], [1.498, 5.709, 10.047], [7.865, 5.227, 7.372], [2.407, 1.551, 6.432], [0.036, 7.085, 15.104], [1.296, 6.537, 14.284], [0.943, 5.465, 8.579], [9.067, 4.085, 7.451], [7.727, 9.164, 9.404], [8.146, 2.295, 16.989], [0.387, 9.993, 7.982], [9.02, 10.009, 11.899], [7.443, 10.191, 17.348], [1.448, 0.438, 5.736], [10.451, 3.122, 11.832], [7.348, 0.665, 15.01], [7.754, 7.709, 8.67], [8.151, 3.442, 10.558], [8.077, 10.421, 8.437], [6.616, 3.962, 10.551], [4.074, 4.278, 12.216], [0.643, 8.482, 5.799], [5.111, 9.277, 6.36], [0.287, 9.986, 6.358], [4.492, 8.036, 7.244], [2.027, 2.975, 5.699], [0.948, 0.635, 8.983], [1.867, 4.512, 7.659], [3.327, 5.654, 11.82], [8.57, 9.754, 23.019], [3.366, 0.841, 15.421], [4.689, 9.747, 24.505], [9.08, 0.911, 18.995], [10.3, 0.992, 20.518], [5.663, 9.21, 14.664], [6.558, 1.35, 19.542], [7.933, 2.745, 18.931], [8.94, 4.597, 18.918], [4.907, 8.04, 20.369], [0.735, 0.992, 24.116], [10.277, 7.997, 20.296], [7.454, 1.005, 22.736], [0.887, 6.301, 20.525], [8.894, 6.286, 20.872], [5.986, 1.0, 24.13], [5.256, 4.713, 17.007], [3.327, 6.238, 23.025], [0.864, 9.831, 20.259], [1.88, 9.74, 24.543], [3.618, 6.236, 20.82], [4.689, 6.241, 24.507], [3.685, 1.073, 18.846], [1.881, 6.237, 24.544], [1.409, 2.706, 14.875], [7.134, 6.253, 24.557], [1.884, 2.738, 24.543], [3.83, 4.508, 18.739], [4.739, 4.497, 22.542], [0.737, 7.99, 24.12], [4.735, 0.995, 22.544], [0.736, 4.49, 24.119], [1.377, 1.016, 15.944], [3.718, 8.08, 18.751], [4.692, 2.749, 24.498], [6.342, 4.102, 19.062], [10.358, 4.533, 20.353], [7.635, 6.271, 19.168], [3.444, 3.552, 16.379], [4.811, 0.867, 20.457], [6.137, 6.282, 20.538], [2.474, 2.838, 18.921], [9.982, 1.004, 22.532], [3.854, 2.802, 20.804], [9.986, 7.999, 22.536], [4.739, 7.99, 22.547], [9.939, 9.754, 24.49], [5.986, 4.5, 24.131], [8.572, 6.253, 23.025], [0.883, 7.949, 18.45], [7.457, 8.002, 22.739], [7.135, 2.751, 24.552], [7.132, 9.751, 24.549], [6.066, 9.716, 20.72], [4.905, 4.649, 20.455], [3.575, 9.726, 20.874], [2.208, 0.99, 22.728], [9.94, 6.248, 24.498], [8.915, 2.789, 20.841], [8.57, 2.754, 23.021], [3.325, 9.741, 23.026], [6.991, 5.985, 17.286], [7.564, 9.87, 19.351], [1.184, 4.407, 18.747], [9.984, 4.502, 22.536], [2.212, 7.988, 22.735], [7.457, 4.507, 22.741], [2.208, 4.489, 22.73], [1.065, 2.576, 20.427], [9.942, 2.75, 24.492], [5.988, 7.997, 24.134], [3.325, 2.742, 23.021], [9.379, 4.119, 14.084], [3.412, 9.314, 14.484], [6.062, 3.64, 15.637], [8.876, 9.694, 20.927], [2.326, 6.302, 18.816], [2.334, 9.75, 18.6], [1.4, 1.484, 17.832], [8.851, 8.013, 18.808], [10.085, 8.514, 16.551], [1.661, 9.519, 16.302], [6.126, 7.878, 16.646], [7.992, 8.502, 15.44], [5.162, 1.965, 14.743], [9.787, 0.323, 16.068], [4.511, 3.731, 7.95], [6.384, 8.141, 18.844], [3.728, 3.84, 13.789], [4.552, 6.418, 16.413]]}, "structure_after_r2SCAN": {"cell_angstrom": [10.5, 10.5, 30.0], "elements": "Si O O O O Si O Si O O O O O O O O Si O O O O Si Si O Si Si Si Si O O O O O O O O O Si O O O Si Si O O O Si O Si Si Si Si O O Si O O O O O O O Si Si O O Si Si O Si O O Hf O O O Hf O O Hf O Hf Hf Hf O O O Hf Hf Hf O O O O O O O O O O O Hf O Hf Hf O O O Hf Hf O Hf O Hf O O O O O Hf Hf O O O O O Hf O O O O Hf Hf O Hf O O O O O O O Hf Hf Rb Sm O O Sm Sm O O Sm O Sm O Sm O Rb O O O", "tags": "111110011001101000000000011101110111111111001001100110110110101100000001212111111121211212121212122122221121111111212222212221112212211122221222111111111111111111", "positions_angstrom": [[1.69, 9.522, 11.601], [6.002, 2.544, 10.126], [8.078, 9.636, 12.846], [2.159, 7.978, 11.212], [4.281, 0.465, 10.522], [8.188, 0.898, 7.092], [1.486, 5.811, 5.443], [7.922, 9.86, 14.424], [1.652, 5.972, 12.872], [5.612, 6.841, 7.439], [10.018, 4.666, 8.702], [9.016, 1.091, 11.49], [2.825, 5.627, 15.393], [2.063, 1.444, 8.063], [8.885, 9.107, 10.483], [3.98, 1.221, 6.114], [5.26, 0.381, 6.685], [0.76, 6.857, 7.758], [5.217, 0.581, 8.285], [10.128, 4.132, 6.196], [8.543, 2.496, 7.418], [6.962, 6.324, 8.238], [1.515, 7.2, 6.352], [6.756, 0.891, 6.28], [4.861, 9.972, 9.393], [2.258, 6.366, 11.41], [9.708, 2.451, 10.856], [9.242, 1.152, 16.154], [9.312, 0.175, 6.117], [5.653, 1.367, 12.598], [6.101, 4.44, 11.854], [3.388, 7.658, 13.944], [3.102, 7.544, 6.565], [0.181, 9.544, 12.234], [3.906, 3.026, 11.411], [2.661, 10.243, 12.605], [6.247, 9.361, 9.989], [3.413, 4.142, 15.15], [1.623, 10.327, 10.176], [10.385, 1.757, 9.456], [6.548, 5.242, 9.45], [4.975, 1.779, 11.224], [1.259, 4.335, 6.156], [4.125, 8.691, 8.7], [1.597, 5.722, 10.033], [7.865, 5.227, 7.372], [2.407, 1.551, 6.432], [0.878, 7.236, 15.03], [2.183, 6.696, 14.298], [0.943, 5.465, 8.579], [9.067, 4.085, 7.451], [7.738, 9.165, 9.39], [9.195, 2.656, 16.713], [0.387, 9.993, 7.982], [9.213, 10.027, 11.777], [8.622, 10.539, 17.163], [1.448, 0.438, 5.736], [10.664, 3.23, 11.779], [8.257, 0.976, 14.806], [7.754, 7.709, 8.67], [8.371, 3.446, 10.458], [8.077, 10.421, 8.437], [6.85, 3.926, 10.48], [4.471, 4.384, 12.146], [0.643, 8.482, 5.799], [5.111, 9.277, 6.36], [0.287, 9.986, 6.358], [4.492, 8.036, 7.244], [2.027, 2.975, 5.699], [0.948, 0.635, 8.983], [1.867, 4.512, 7.659], [3.767, 5.682, 11.465], [10.052, 10.077, 22.717], [4.088, 1.225, 15.152], [6.171, 10.07, 24.203], [10.432, 1.248, 18.672], [11.716, 1.327, 20.179], [6.357, 9.722, 14.871], [7.953, 1.674, 19.355], [9.288, 3.064, 18.696], [10.276, 4.916, 18.615], [6.28, 8.343, 20.1], [2.217, 1.316, 23.814], [11.726, 8.279, 19.988], [8.936, 1.328, 22.434], [2.319, 6.581, 20.114], [10.321, 6.61, 20.566], [7.468, 1.323, 23.828], [6.592, 4.927, 16.87], [4.809, 6.562, 22.723], [2.26, 10.136, 20.006], [3.362, 10.064, 24.242], [5.044, 6.589, 20.498], [6.171, 6.565, 24.205], [5.107, 1.447, 18.48], [3.363, 6.561, 24.242], [2.123, 3.189, 14.983], [8.616, 6.577, 24.256], [3.366, 3.062, 24.241], [5.169, 4.732, 18.501], [6.221, 4.821, 22.24], [2.219, 8.314, 23.818], [6.217, 1.318, 22.242], [2.218, 4.814, 23.817], [2.219, 1.38, 15.834], [5.219, 8.447, 18.324], [6.174, 3.073, 24.197], [7.662, 4.339, 18.797], [11.776, 4.852, 20.02], [9.015, 6.604, 18.911], [4.43, 3.674, 16.335], [6.177, 1.197, 20.158], [7.551, 6.55, 20.273], [3.821, 3.118, 18.6], [11.464, 1.328, 22.23], [5.253, 3.094, 20.547], [11.468, 8.322, 22.235], [6.221, 8.313, 22.245], [11.421, 10.077, 24.188], [7.468, 4.824, 23.83], [10.054, 6.577, 22.723], [2.214, 8.28, 18.124], [8.939, 8.325, 22.437], [8.617, 3.075, 24.25], [8.614, 10.075, 24.247], [7.438, 10.042, 20.488], [6.255, 4.97, 20.188], [4.971, 10.031, 20.538], [3.69, 1.314, 22.426], [11.422, 6.572, 24.196], [10.332, 3.1, 20.542], [10.052, 3.078, 22.719], [4.807, 10.064, 22.724], [8.121, 6.288, 17.072], [8.924, 10.214, 19.155], [2.483, 4.642, 18.348], [11.466, 4.825, 22.234], [3.694, 8.312, 22.433], [8.939, 4.83, 22.439], [3.69, 4.813, 22.428], [2.467, 2.939, 20.178], [11.424, 3.073, 24.19], [7.47, 8.321, 23.832], [4.807, 3.065, 22.719], [9.965, 4.412, 14.154], [4.114, 9.689, 14.105], [7.068, 3.967, 15.297], [10.304, 10.047, 20.632], [3.685, 6.547, 18.042], [3.66, 10.091, 18.259], [2.555, 1.686, 17.745], [10.214, 8.329, 18.548], [11.01, 8.866, 16.358], [2.586, 9.854, 15.982], [6.922, 8.196, 16.64], [8.793, 8.8, 15.248], [6.017, 2.171, 14.652], [10.741, 0.703, 15.697], [4.274, 3.66, 8.38], [7.81, 8.437, 18.693], [4.338, 4.149, 13.754], [5.493, 6.482, 16.43]]}, "notes_on_the_results": {"known_limit": "Where our DFT code holds a lanthanide's 4f shell in the core, it uses pslibrary's PAW files with an added f projector. That projector was set by agreement with VASP, so a repeat in VASP isn't wholly independent. "}, "run_times": ["melt and quench of 2 cells with the learned potential PET-MAD, 64 runs (162 atoms): 2,104 to 6,999 s each on 4 vCPUs (AMD EPYC, Intel Xeon).", "r²SCAN relaxation in our DFT code, 127 runs (162 atoms): 196 to 1,359 s each on 16 vCPUs (AMD EPYC, Intel Xeon).", "HSE06 single point in our DFT code, 4 runs (162 atoms): 490 to 1,117 s each on 16 vCPUs (AMD EPYC, Intel Xeon)."]}